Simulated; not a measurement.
{"formula": "Sr2AlNbO6", "space_group": "Fm-3m", "property": "the electronic and static permittivities, Born charges and optical vibrations at Γ", "method": {"name": "the dielectric response, starting from the crystal as relaxed in r²SCAN+rVV10", "program": "our DFT code", "run_in": "r²SCAN+rVV10", "as_run": ["Our DFT code calculated the response to a field by perturbation theory in r²SCAN, and the vibrations at Γ from displacements in r²SCAN+rVV10, for the relaxed crystal."], "by_quantity": ["birefringence: r²SCAN, of the electrons alone, at long wavelengths; in size", "electronic permittivity: r²SCAN", "refractive index: r²SCAN, of the electrons alone, at long wavelengths"], "in_general": "Perturbation theory gives the electronic permittivity and, except in most magnets, the Born charges. Where it can't take the ground state's functional, another stands in. Harmonic vibrations give the ions' part. Against measurements, r²SCAN's electronic permittivity was typically 5% off (HSE06's 2%), at worst 31% high or 66% low, and the top frequency 3%. Across 120 crystals, r²SCAN's static permittivity was typically 4% off below 20, and 21% above. Our DFT code gives the electrons' response and force constants. A repeat uses VASP. Our own scripts take slopes where runs give only forces or Berry phases, impose symmetry and sum rules, find the modes, and apply Gonze and Lee's formulas."}, "notes": ["Our DFT code calculated the response to a field by perturbation theory in r²SCAN, and the vibrations at Γ from displacements in r²SCAN+rVV10, for the relaxed crystal."], "structure": {"cell": {"a": 7.767}, "sites": [["Sr", "8c", 0.25, 0.25, 0.25], ["Al", "4a", 0, 0, 0], ["Nb", "4b", 0.5, 0.5, 0.5], ["O", "24e", 0.2453, 0, 0]], "relaxed_in": "r²SCAN+rVV10", "starting_structure": "a calculated one from the Materials Cloud three-dimensional crystals database, as copied in the data set Massive Atomic Diversity"}, "values": {"electronic_permittivity": "4.24 (in r²SCAN)", "static_permittivity": 24.4, "refractive_index": "2.059 (in r²SCAN)", "birefringence": "0 (in r²SCAN)", "lowest_optical_vibration_at_Γ_in_cm⁻¹": 39, "highest_vibration_at_Γ_without_the_longitudinal_shift_in_cm⁻¹": 858, "highest_vibration_at_Γ_with_the_longitudinal_shift_in_cm⁻¹": 858}, "notes_on_the_results": {"notes": ["Electronic permittivity ε∞, with the ions held: 4.24. Well below the gap and above the vibrations, the mean gives a refractive index of 2.059.", "Born charges in e, as means over directions: Sr +2.55, Al +4.09, Nb +6.23, O −2.57 (principal values −3.86, −1.93 and −1.93).", "Static permittivity, with the ions free and the cell held: 24.4. Of the 20.2 that the ions add to the mean, 9.22 comes from the vibration at 309 cm⁻¹ (kinetic energy 48% O and 45% Nb) and 9.14 from that at 156 cm⁻¹ (54% Sr, 30% O and 13% Nb). The polar vibrations' mean frequency, weighted by what each adds and taken over inverse squares, is 206 cm⁻¹.", "Optical vibrations at Γ, without the longitudinal shift, in cm⁻¹: 39 (×3), 145 (×3), 156* (×3), 287 (×3), 309* (×3), 447* (×3), 464 (×3), 564 (×2), 646* (×3), 858. Those marked * are infrared-active. The lowest one's kinetic energy is 100% O, and the highest one's 100% O. With the field that a long polar wave brings, the polar vibrations reach 794 cm⁻¹ at most, so the highest frequency is still the 858 of one that isn't polar."]}, "run_times": {"this_calculation": ["Our DFT code, r²SCAN+rVV10 finite-difference Γ-point phonons with their ground state (10 atoms, 5×5×5 k-mesh): 10 s on 16 vCPUs (AMD EPYC).", "Our DFT code, r²SCAN DFPT permittivity and Born charges with their ground state (10 atoms, 5×5×5 k-mesh, further k-points of its own for the field's response): 6 s on 4 vCPUs (AMD EPYC).", "Together these used 3.1 vCPU-minutes."]}}